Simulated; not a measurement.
{"formula": "Th5Os2Au2", "space_group": "Cmce", "property": "orbital make-up of the electronic states", "method": {"name": "r²SCAN, with Löwdin's projections of the states", "program": "our DFT code", "known_error": "In our tests on 61 crystals, our DFT code and VASP agreed within 0.05 eV on a centre and 1 point on a share nine times in ten, but another choice of orbitals often changes a share by 10 to 60% of itself, and typically moves a centre by 0.1 eV, or by 0.3 for an early metal's d and 0.7 for a metal's p."}, "notes": ["Our DFT code projects the states on free atoms' orbitals, made orthogonal by Löwdin's method, and our own script averages over energy, so counts and shares are approximate.", "A shell's centre is the mean energy of the middle 80% of its filled states, over all its element's atoms, and its marks are the means around their 10% and 90% points. Its count includes its share of the bonds, so a formally empty shell has one too.", "Energies are from the Fermi level, and states are counted down to −12 eV, or −17 for Th 6d. A shell may have gaps between its marks, so its centre is a mean and needn't be a level. Weight in a distant band can pull a mark far out, and the centre too.", "Densities of states are of both spins, and are converged to about 5%, except beside narrow peaks and in dips. Those at the Fermi level are averaged over about 0.1 eV, so beside a steep edge they take in its tail.", "The rest of the states lies in shells that aren't named, such as most elements' outer s, or in no orbital, as between the atoms. Most metals' empty p shells aren't projected on, so their neighbours' counts and shares take in part of that weight.", "The d shell of Th is wide enough to take in part of the neighbours' states, so its weight in the filled states and at the Fermi level can be too high.", "The f shell of Th is empty in the free atom, so its count is mixed in from other states, and its weight in the filled states and at the Fermi level depends much on the projection."], "structure": {"cell": {"a": 15.465, "b": 7.744, "c": 7.893}, "sites": [["Th", "4a", 0, 0, 0], ["Th", "16g", 0.125, 0.1632, 0.3358], ["Os", "8f", 0, 0.1405, 0.6358], ["Au", "8d", 0.2101, 0, 0]], "relaxed_in": "r²SCAN", "starting_structure": "a calculated one from the Alexandria database"}, "values": {"filled_shells": {"Th 6d": {"electrons_per_atom": 2.8, "centre_eV": -2.42, "lower_mark_eV": -5.1, "upper_mark_eV": -0.3}, "Th 5f": {"electrons_per_atom": 0.5, "centre_eV": -1.85, "lower_mark_eV": -4.3, "upper_mark_eV": -0.2}, "Os 5d": {"electrons_per_atom": 6.9, "centre_eV": -2.5, "lower_mark_eV": -3.6, "upper_mark_eV": -1.4}, "Au 5d": {"electrons_per_atom": 9.5, "centre_eV": -5.25, "lower_mark_eV": -5.6, "upper_mark_eV": -4.6}}, "states_at_the_fermi_level_per_eV_per_atom": 0.81, "mean_states_per_eV_per_atom_in_ranges_from_the_fermi_level": {"−1.5 to 0 eV": 0.71, "−0.3 to 0 eV": 0.82, "0 to 0.3 eV": 0.85, "0 to 1.5 eV": 1.09}, "shares_at_the_fermi_level_percent": {"Th 6d": 56, "Th 5f": 17, "Os 5d": 7, "Au 5d": 2, "the rest": 18}, "states_at_the_fermi_level_per_eV_per_atom_of_its_element": {"Th 6d": 0.81, "Th 5f": 0.25, "Os 5d": 0.26, "Au 5d": 0.068}}, "ground_state": {"method": "r²SCAN", "program": "our DFT code", "energy_above_hull_meV_per_atom": 41, "magnetic_order": "none"}, "notes_on_the_results": {"notes": ["Within 1.5 eV of the Fermi level the density of states, per eV and atom and averaged over about 0.1 eV, is highest (1.48) at the upper end of that range. Within 1.5 eV of the Fermi level it is lowest (0.48) at −0.95 eV.", "These states are calculated without spin–orbit coupling, which would split Au 5d, Os 5d, Th 5f and Th 6d."]}, "run_times": {"this_property": ["Our DFT code, r²SCAN single point with density of states (18 atoms, 5×5×5 k-mesh, 900-point k-mesh for the density of states): 95 s on 16 vCPUs (AMD EPYC)."]}}